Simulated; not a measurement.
{"formula": "Ba2In2Sn2As", "space_group": "C2/m", "property": "plasma frequency and Fermi velocity", "method": {"name": "r²SCAN", "program": "The DFT code and BoltzTraP2 26.3.1", "known_error": "In our tests on 28 metals, its plasma frequencies missed the measured ones by 13% in the median and were mostly too high, most of all in the magnets Fe and FeSn, at 1.7 and 2.6 times the measured."}, "notes": ["BoltzTraP2 interpolated the bands from 2018 irreducible k-points. The sums over the Fermi surface are at 300 K, without spin–orbit coupling. The plasma frequency is Drude's, unscreened. All electrons are taken to have one mean free path λ, which isn't calculated. Correlations that make electrons heavier are left out."], "structure": {"cell": {"a": 13.242, "b": 4.347, "c": 8.409, "beta": 107.59}, "sites": [["Ba", "4i", 0.4982, 0, 0.2747], ["In", "4i", 0.2128, 0, 0.1274], ["Sn", "4i", 0.2024, 0, 0.5754], ["As", "2a", 0, 0, 0]], "relaxed_in": "r²SCAN", "starting_structure": "a calculated one from the Alexandria database"}, "values": {"plasma_frequency_eV": 3.18, "rms_fermi_velocity_1e5_m_per_s": 7.6, "resistivity_times_mean_free_path_1e-16_ohm_m2": 39.2, "lowest_plasma_frequency_eV": 0.94, "highest_plasma_frequency_eV": 3.89, "resistivity_times_mean_free_path_along_best_axis_1e-16_ohm_m2": 26.7, "resistivity_times_mean_free_path_along_worst_axis_1e-16_ohm_m2": 336}, "ground_state": {"method": "r²SCAN", "program": "dft", "energy_above_hull_meV_per_atom": 116, "magnetic_order": "none"}, "notes_on_the_results": {"notes": ["The plasma frequency is 3.89 eV along c, 3.80 along b and 0.94 normal to the bc plane, with a root mean square of 3.18. On their own k-mesh, these sums have 0.22 states per eV and atom at the Fermi level.", "The resistivity times λ is 26.7 × 10⁻¹⁶ Ω m² along b, 27.7 along c and 336 normal to the bc plane, with a harmonic mean of 39.2."]}, "run_times": {"this_property": ["r²SCAN single point with band energies, 7 runs (7 atoms, 225 k-points): from 8 s (bands at 320 k-points) to 27 s (bands at 2,018 k-points) on 16 vCPUs, summing to 2.2 min.", "BoltzTraP2, band interpolation and Boltzmann transport, 4 runs (7 atoms, 4 bands): from 4 s (109 irreducible k-points) to 20 s (2,018 irreducible k-points) on 4 vCPUs (AMD EPYC), summing to 33 s.", "Together these used 38 vCPU-minutes."]}}